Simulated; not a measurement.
{"formula": "LaPt5Sb", "space_group": "R-3", "property": "orbital make-up of the electronic states", "method": {"name": "r²SCAN, with Löwdin's projections of the states", "program": "our DFT code", "known_error": "In our tests on 61 crystals, our DFT code and VASP agreed within 0.05 eV on a centre and 1 point on a share nine times in ten, but another choice of orbitals often changes a share by 10 to 60% of itself, and typically moves a centre by 0.1 eV, or by 0.3 for an early metal's d and 0.7 for a metal's p."}, "notes": ["Our DFT code projects the states on free atoms' orbitals, made orthogonal by Löwdin's method, and our own script averages over energy, so counts and shares are approximate.", "A shell's centre is the mean energy of the middle 80% of its filled states, over all its element's atoms, and its marks are the means around their 10% and 90% points. Its count includes its share of the bonds, so a formally empty shell has one too.", "Energies are from the Fermi level, and states are counted down to −12 eV, or −17 for La 5d, Sb 5s and Sb 5p. A shell may have gaps between its marks, so its centre is a mean and needn't be a level. Weight in a distant band can pull a mark far out, and the centre too.", "Densities of states are of both spins, and are converged to about 5%, except beside narrow peaks and in dips. Those at the Fermi level are averaged over about 0.1 eV, so beside a steep edge they take in its tail.", "The rest of the states lies in shells that aren't named, such as most elements' outer s, or in no orbital, as between the atoms. Most metals' empty p shells aren't projected on, so their neighbours' counts and shares take in part of that weight.", "The d shell of La is wide enough to take in part of the neighbours' states, so its weight in the filled states and at the Fermi level can be too high.", "The f shell of La is empty in the free atom, so its count is mixed in from other states, and its weight in the filled states and at the Fermi level depends much on the projection.", "These states are calculated without spin–orbit coupling, which would split Pt 5d and Sb 5p."], "values": {"filled_shells": {"La 5d": {"electrons_per_atom": 2.1, "centre_eV": -3.34, "lower_mark_eV": -6.8, "upper_mark_eV": -0.8}, "La 4f": {"electrons_per_atom": 0.2, "centre_eV": -2.07, "lower_mark_eV": -4.8, "upper_mark_eV": -0.4}, "Pt 5d": {"electrons_per_atom": 9.0, "centre_eV": -3.21, "lower_mark_eV": -5.5, "upper_mark_eV": -1.0}, "Sb 5s": {"electrons_per_atom": 1.6, "centre_eV": -10.17, "lower_mark_eV": -11.3, "upper_mark_eV": -2.8}, "Sb 5p": {"electrons_per_atom": 3.1, "centre_eV": -4.63, "lower_mark_eV": -6.9, "upper_mark_eV": -1.1}}, "states_at_the_fermi_level_per_eV_per_atom": 0.41, "mean_states_per_eV_per_atom_in_ranges_from_the_fermi_level": {"−1.5 to 0 eV": 0.87, "−0.3 to 0 eV": 0.69, "0 to 0.3 eV": 0.34, "0 to 1.5 eV": 0.39}, "shares_at_the_fermi_level_percent": {"Pt 5d": 71, "Sb 5p": 10, "La 5d": 5, "La 4f": 2, "Sb 5s": 1, "the rest": 12}, "states_at_the_fermi_level_per_eV_per_atom_of_its_element": {"La 5d": 0.15, "La 4f": 0.045, "Pt 5d": 0.41, "Sb 5s": 0.028, "Sb 5p": 0.29}}, "structure": {"cell": {"a": 5.406, "c": 31.257}, "sites": [["La", "3a", 0, 0, 0], ["La", "3b", 0, 0, 0.5], ["Pt", "6c", 0, 0, 0.1659], ["Pt", "6c", 0, 0, 0.3129], ["Pt", "18f", 0.0015, 0.4489, 0.5734], ["Sb", "6c", 0, 0, 0.3943]], "relaxed_in": "r²SCAN", "starting_structure": "a calculated one, made by putting other elements into a structure from the Materials Project or the Crystallography Open Database and relaxing it with the learned potential PET-OMat"}, "ground_state": {"method": "r²SCAN", "program": "our DFT code", "energy_above_hull_meV_per_atom": 8, "magnetic_order": "none"}, "notes_on_the_results": {"notes": ["Within 1.5 eV of the Fermi level the density of states, per eV and atom and averaged over about 0.1 eV, is highest (1.30) at the lower end of that range. Within 1.5 eV of the Fermi level it is lowest (0.27) at +0.50 eV."]}, "run_times": {"this_property": ["Our DFT code, r²SCAN single point with density of states (14 atoms, 8×8×8 k-mesh, 14×14×14 k-mesh for the density of states): 98 s on 16 vCPUs (AMD EPYC)."]}}